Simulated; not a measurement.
{"formula": "HfCu4Au", "space_group": "F-43m", "property": "relaxed structure and formation energy", "method": {"name": "r²SCAN", "program": "our DFT code", "known_error": "On alloys and other crystals with few anions or none in our tests, it missed measured formation enthalpies by 0.05 eV per atom and volumes by 1.5% on average. Its competing phases and elements may have used any of our builds. Put on one zero, their energies agreed within 0.13 meV per atom in nine of ten, but about one magnetic run in fifty ended in another state."}, "notes": ["A learned potential took the relaxation's first steps, and DFT finished it. No distortion of lower symmetry was looked for, except any that an order of spins or orbitals brings, so the crystal may be unstable against one.", "The values with spin–orbit coupling rest on a further run, with no atom moved. All the others leave it out. In our tests on six compounds, our DFT code and VASP differed by 0.01 eV per atom on average in the coupling's effect on the formation energy.", "The hull is built from a list of measured and predicted phases of these elements, in the same method. Most of those were relaxed by a learned potential and then loosely by DFT, which in a few left the potential's cell as it was.", "In our tests the cohesive energies of 22 transition metals missed by 0.4 eV per atom on average, and a compound carries its elements' errors in proportion.", "The states at the Fermi level are averaged over about 0.1 eV.", "The formation energy is relative to hcp Hf, fcc Cu and fcc Au.", "Our list of phases has no other structure of this formula, so none was compared."], "structure": {"cell": {"a": 6.889}, "sites": [["Hf", "4a", 0, 0, 0], ["Cu", "16e", 0.6248, 0.6248, 0.6248], ["Au", "4c", 0.25, 0.25, 0.25]], "relaxed_in": "r²SCAN", "before_relaxation": {"source": "a calculated one from the Open Quantum Materials Database", "space_group": "F-43m", "cell": {"a": 6.941}, "sites": [["Hf", "4a", 0, 0, 0], ["Cu", "16e", 0.6249, 0.6249, 0.6249], ["Au", "4c", 0.25, 0.25, 0.25]]}}, "values": {"formation_energy_eV_per_atom": -0.281, "energy_above_hull_meV_per_atom": 0, "cohesive_energy_eV_per_atom": 4.51, "band_gap_eV": 0.0, "states_at_fermi_level_per_eV_per_atom": 0.57, "unenhanced_sommerfeld_coefficient_mJ_per_K2_per_mol_of_atoms": 1.34, "density_g_per_cm3": 12.79, "volume_Å3_per_atom": 13.62, "magnetic_order": "none", "formation_energy_with_spin_orbit_eV_per_atom": -0.292, "band_gap_with_spin_orbit_eV": 0.0, "states_at_fermi_level_with_spin_orbit_per_eV_per_atom": 0.57, "dimensions_of_bonding": 3, "is_polar": false, "nearest_neighbours_Å": {"Cu–Cu": 2.43, "Cu–Au": 2.86, "Hf–Cu": 2.86}, "neighbours": {"Hf": "12 Cu at 2.86 Å and 4 Au at 2.98 Å", "Cu": "6 Cu (3 at 2.43 and 3 at 2.44 Å), 3 Au at 2.86 Å and 3 Hf at 2.86 Å [icosahedron]", "Au": "12 Cu at 2.86 Å and 4 Hf at 2.98 Å"}, "lowest_mixture_of_other_formulas": [{"formula": "HfCu5", "space_group": "F-43m", "share_of_atoms": 0.5, "formation_energy_eV_per_atom": -0.133, "structure_is_by_analogy": true}, {"formula": "HfAu2", "space_group": "I4/mmm", "share_of_atoms": 0.25, "formation_energy_eV_per_atom": -0.596, "structure_is_from": "the Materials Project"}, {"formula": "Cu", "share_of_atoms": 0.25}], "energy_above_that_mixture_meV_per_atom": -65}, "notes_on_the_results": {"notes": ["The relaxed crystal is itself among the listed phases, one from OQMD.", "No lower state came from starting with parallel or opposed spins."]}, "run_times": {"relaxation_and_ground_state": ["The learned potential PET-MAD, first guess at the structure, which DFT may not use (6 atoms): 14 s on 4 vCPUs (AMD EPYC).", "Our DFT code, r²SCAN single point, 10 runs: from 7 s (6 atoms, 7×7×7 k-mesh, light settings) to 36 s (12 atoms, 256 k-points, spin-polarised, light settings) on 4 vCPUs (AMD EPYC), summing to 2.3 min.", "Our DFT code, r²SCAN relaxation (6 atoms, 8×8×8 k-mesh, 5 steps): 13 s on 4 vCPUs (AMD EPYC).", "Our DFT code, r²SCAN single point with band energies (6 atoms, 8×8×8 k-mesh, bands at 108 k-points): 16 s on 4 vCPUs (AMD EPYC).", "Our DFT code, r²SCAN single point with density of states (6 atoms, 6×6×6 k-mesh, 12×12×12 k-mesh for the density of states): 11 s on 4 vCPUs (AMD EPYC).", "Our DFT code, r²SCAN+SOC single point with density of states (6 atoms, 6×6×6 k-mesh, 12×12×12 k-mesh for the density of states): 9 s on 16 vCPUs (AMD EPYC).", "Together these used 15 vCPU-minutes."]}}